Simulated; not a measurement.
{"material": "amorphous SiO₂/largely crystalline HfO₂ with an oxide layer of Zr", "family": "dipole layers between amorphous silica and largely crystalline hafnia", "design": {"dopant": "Zr", "codopant": null, "share": 50}, "added_cations_1e14_per_cm2": {"Zr": 7.26}, "method": "Learned potentials made this structure. NEP89 quenched the two films, and PET-MAD relaxed them, and then, with every mass set to 25 u, melted the middle of the stack at 5000 K, held it at 3200 K for 4.5 ps, cooled it to 1400 K in 9 ps and then to 100 K, and relaxed it. r²SCAN at 500 eV (PAW, Γ point, dipole correction) then relaxed it for up to 12 steps, towards 0.12 eV/Å. Atoms tagged 0 stayed where the potentials put them, and those tagged 2 moved as one body. The undoped stacks' and crystalline oxides' values were calculated beforehand in the DFT code, with the same PAW files. A threshold shift is the vacuum step of a blank, which is the same stack with a layer of HfO₂, less this stack's.", "check_against_measurements": "This method missed its check: for six elements, differences between mean shifts were 0.32 V off, where 0.25 was allowed and predicting no change gives 0.44. That supports a large change's direction, and not its size. The other quantities are unchecked. No measured shift was compared for Zr.", "limits": "There is no silicon channel, gate metal or fixed charge, and the layer was put at the interface by hand. The potentials have no explicit long-range electrostatics. PET-MAD's energies favour large dipoles more than r²SCAN's do, so it probably exaggerates differences between layers. The slab's free faces can set its gap. The melt's height is fixed by an assumed volume for each oxide, which the added thickness mostly repeats.", "note": "This is one small glass. Its step scatters from glass to glass by 0.6 to 1.2 V, depending on the layer, so only the mean of many is a prediction. A state's shares are as the DFT code divides it among the atoms, and another division would give other shares.", "zero_of_the_shifts": "The blank only adds HfO₂ to HfO₂, which should shift nothing, yet its vacuum step lies 0.26 ± 0.05 V from that of the stack with no layer, for an unknown cause. So the zero of these shifts is unsure by about that much, and those from the blank were mostly more negative than the measured ones. This layer's mean shift is negative from the blank and positive from the stack with no layer, so the calculation doesn't show which way it moves a threshold.", "threshold_shift_of_all_cells_V": {"mean": -0.075, "standard_error": 0.065, "cells": 125, "mean_from_the_stack_with_no_layer": 0.199}, "r2SCAN": {"vacuum_step_hafnia_less_silica_eV": -2.252, "slab_gap_eV": 3.719, "highest_filled_state_shares": {"O": 0.96, "Si": 0.03, "Hf": 0.0, "Zr": 0.01}, "lowest_empty_state_shares": {"O": 0.34, "Si": 0.01, "Hf": 0.17, "Zr": 0.49}, "threshold_shift_V": 1.484, "largest_force_left_eV_per_angstrom": 0.076, "dopants": {"Zr": {"effective_coordination_number": 4.79, "oxygen_bond_angstrom": 2.046, "share_of_its_oxygens_on_Si": 0.62, "share_of_its_oxygens_on_Hf": 0.35}}, "Si_O_Si_bridges": 39, "oxygens_on_one_Si": 19, "O_O_bonds": 0}, "structure_from_the_learned_potentials": {"cell_angstrom": [10.5, 10.5, 29.0], "elements": "O Si Si O O Si Si O O Si O O O O O O Si Si O O O O O Si O O O O O Si O O Si Si Si O O O O O Si O Si O O Si O Si O O O O O O Si Si Si O Si O Si O O O O O Si Si Si O O O O O Hf O O O O O Hf O Hf O Hf O O O O Hf O O O O O Hf O Hf Hf O Hf O O Hf Hf O O O O Hf O O Hf O O Hf Hf O Hf Hf O Hf Hf O O O Hf O O O O Hf O Hf O O Hf Hf O O O O O O O O Zr O O Zr Zr O O Zr O O O Zr Zr O Zr O O O O O O Zr", "tags": "100010010110110111110011000011111010011100101100100110011100101100100111222212212121221211222221122221211212112212211212111111212112211222111111111111111111111111111111", "positions_angstrom": [[0.279, 4.176, 10.388], [0.858, 0.258, 6.543], [0.683, 7.931, 6.195], [0.767, 7.976, 7.825], [6.502, 2.026, 10.584], [5.648, 7.048, 6.449], [1.409, 3.101, 6.608], [9.097, 8.383, 13.408], [6.904, 7.275, 5.397], [4.85, 5.562, 13.681], [8.906, 1.598, 10.366], [8.52, 2.298, 8.07], [0.545, 6.696, 14.059], [2.188, 8.454, 15.89], [2.857, 6.079, 7.914], [5.426, 1.683, 15.852], [9.5, 6.862, 13.48], [3.273, 9.648, 15.755], [6.77, 9.367, 14.456], [2.178, 9.055, 9.936], [10.346, 3.455, 6.35], [1.143, 9.414, 5.661], [6.715, 5.856, 18.089], [10.17, 0.714, 10.805], [4.306, 6.373, 5.793], [8.108, 4.556, 6.849], [7.948, 8.412, 7.482], [8.141, 2.042, 5.597], [6.739, 10.153, 11.87], [7.84, 2.667, 9.706], [6.614, 7.506, 11.353], [2.123, 6.374, 10.409], [3.476, 0.996, 13.307], [8.178, 8.204, 5.861], [6.06, 8.949, 10.969], [1.36, 10.481, 8.065], [1.685, 6.778, 5.667], [0.991, 1.703, 10.471], [6.401, 9.419, 9.47], [9.903, 0.354, 12.375], [8.206, 0.493, 6.151], [6.148, 6.028, 7.597], [6.424, 1.245, 11.986], [6.993, 0.261, 7.245], [9.765, 6.1, 11.99], [2.903, 9.363, 11.339], [1.627, 2.932, 8.195], [8.802, 3.104, 6.674], [10.235, 9.797, 9.914], [5.395, 8.51, 7.179], [6.852, 3.969, 9.1], [8.241, 3.985, 11.014], [4.691, 5.749, 9.962], [9.749, 0.4, 6.665], [2.838, 5.842, 6.32], [1.414, 3.127, 9.789], [5.804, 8.22, 14.939], [2.265, 8.352, 12.442], [6.639, 9.308, 7.914], [1.596, 1.596, 5.975], [9.692, 4.45, 11.559], [2.412, 4.269, 6.035], [2.808, 0.386, 11.956], [4.472, 9.048, 11.184], [9.667, 7.594, 5.671], [8.064, 9.692, 5.156], [3.157, 5.526, 9.486], [0.899, 9.18, 8.916], [7.376, 5.182, 8.166], [7.961, 6.104, 9.348], [7.404, 1.65, 13.238], [2.811, 3.971, 10.0], [4.775, 6.46, 22.033], [4.445, 8.209, 23.844], [3.296, 9.96, 23.418], [7.253, 4.71, 23.797], [8.633, 4.627, 20.023], [9.698, 8.212, 23.841], [7.296, 9.963, 21.838], [1.049, 2.914, 18.025], [0.632, 1.21, 22.311], [0.275, 2.398, 15.736], [5.889, 4.709, 22.319], [8.978, 2.687, 18.374], [3.299, 2.959, 23.415], [2.001, 4.715, 23.794], [3.415, 4.713, 19.799], [7.302, 6.454, 21.836], [1.707, 4.81, 15.594], [7.246, 9.816, 19.705], [4.772, 2.96, 22.025], [4.771, 9.962, 22.033], [10.023, 6.463, 22.028], [2.0, 1.21, 23.784], [9.697, 4.715, 23.844], [2.132, 10.107, 19.642], [0.934, 8.258, 20.047], [8.552, 6.46, 23.421], [5.887, 1.212, 22.323], [9.695, 1.206, 23.839], [8.55, 2.961, 23.426], [5.702, 10.05, 18.271], [2.047, 2.964, 21.831], [2.25, 2.916, 19.675], [4.947, 4.648, 18.477], [7.302, 2.96, 21.84], [8.686, 8.341, 20.296], [10.023, 2.964, 22.036], [1.005, 1.284, 20.245], [9.988, 1.15, 17.346], [10.016, 9.96, 22.023], [7.256, 8.209, 23.79], [10.126, 4.499, 18.641], [2.047, 9.957, 21.831], [2.051, 6.459, 21.831], [7.411, 2.997, 19.726], [7.694, 6.527, 19.823], [4.441, 1.214, 23.844], [5.476, 7.988, 17.961], [3.299, 6.459, 23.419], [4.128, 6.457, 18.063], [4.812, 1.312, 17.734], [2.549, 6.675, 19.579], [3.408, 8.529, 19.236], [0.894, 4.566, 20.177], [7.62, 8.205, 18.058], [0.638, 4.714, 22.317], [1.37, 6.261, 18.065], [2.003, 8.212, 23.788], [6.427, 7.24, 16.073], [8.829, 10.452, 18.634], [8.55, 9.959, 23.42], [7.253, 1.214, 23.799], [9.868, 8.587, 18.65], [6.06, 8.024, 20.071], [4.443, 4.706, 23.838], [0.636, 8.213, 22.313], [5.885, 8.211, 22.319], [9.748, 5.076, 16.64], [6.064, 2.907, 18.232], [6.088, 4.641, 20.203], [6.556, 1.193, 20.216], [3.612, 3.204, 17.599], [0.758, 10.135, 18.095], [5.105, 7.176, 13.924], [4.955, 4.548, 14.968], [8.28, 6.621, 16.669], [5.947, 4.894, 12.669], [4.686, 8.825, 16.079], [2.244, 3.018, 15.994], [8.568, 10.29, 13.841], [3.332, 5.544, 13.09], [9.187, 0.335, 15.686], [1.83, 6.489, 12.325], [3.46, 1.204, 19.394], [9.355, 6.485, 18.633], [7.833, 3.378, 15.316], [1.134, 6.784, 16.117], [9.643, 3.902, 14.931], [8.613, 5.999, 14.54], [6.507, 5.602, 10.755], [3.574, 10.177, 14.262], [10.098, 3.802, 12.988], [9.931, 7.858, 16.596], [2.84, 2.182, 14.201], [3.147, 0.403, 16.774], [4.982, 1.591, 12.819], [6.103, 2.886, 14.531]]}, "structure_after_r2SCAN": {"cell_angstrom": [10.5, 10.5, 29.0], "elements": "O Si Si O O Si Si O O Si O O O O O O Si Si O O O O O Si O O O O O Si O O Si Si Si O O O O O Si O Si O O Si O Si O O O O O O Si Si Si O Si O Si O O O O O Si Si Si O O O O O Hf O O O O O Hf O Hf O Hf O O O O Hf O O O O O Hf O Hf Hf O Hf O O Hf Hf O O O O Hf O O Hf O O Hf Hf O Hf Hf O Hf Hf O O O Hf O O O O Hf O Hf O O Hf Hf O O O O O O O O Zr O O Zr Zr O O Zr O O O Zr Zr O Zr O O O O O O Zr", "tags": "100010010110110111110011000011111010011100101100100110011100101100100111222212212121221211222221122221211212112212211212111111212112211222111111111111111111111111111111", "positions_angstrom": [[0.306, 4.158, 10.216], [0.858, 0.258, 6.543], [0.683, 7.931, 6.195], [0.767, 7.976, 7.825], [6.612, 1.904, 10.461], [5.648, 7.048, 6.449], [1.409, 3.101, 6.608], [9.388, 8.28, 13.328], [6.904, 7.275, 5.397], [5.044, 5.388, 13.655], [9.032, 1.616, 10.342], [8.52, 2.298, 8.07], [0.718, 6.439, 13.894], [2.526, 8.258, 15.654], [2.857, 6.079, 7.914], [5.7, 1.527, 15.608], [9.672, 6.729, 13.338], [3.601, 9.462, 15.594], [7.01, 9.224, 14.288], [2.196, 9.007, 9.914], [10.346, 3.455, 6.35], [1.143, 9.414, 5.661], [7.21, 5.591, 17.814], [10.284, 0.723, 10.767], [4.306, 6.373, 5.793], [8.108, 4.556, 6.849], [7.948, 8.412, 7.482], [8.141, 2.042, 5.597], [6.86, 10.022, 11.801], [7.912, 2.643, 9.664], [6.718, 7.398, 11.369], [2.167, 6.347, 10.35], [3.716, 0.858, 13.173], [8.178, 8.204, 5.861], [6.141, 8.822, 10.944], [1.36, 10.481, 8.065], [1.685, 6.778, 5.667], [1.116, 1.693, 10.483], [6.439, 9.349, 9.465], [10.091, 0.332, 12.333], [8.206, 0.493, 6.151], [6.148, 6.028, 7.597], [6.604, 1.117, 11.859], [6.993, 0.261, 7.245], [9.779, 6.026, 11.84], [2.992, 9.254, 11.283], [1.627, 2.932, 8.195], [8.802, 3.104, 6.674], [10.259, 9.792, 9.914], [5.395, 8.51, 7.179], [6.852, 3.969, 9.1], [8.301, 3.919, 10.952], [4.746, 5.72, 9.973], [9.749, 0.4, 6.665], [2.838, 5.842, 6.32], [1.488, 3.109, 9.768], [6.1, 8.047, 14.788], [2.392, 8.257, 12.424], [6.639, 9.308, 7.914], [1.596, 1.596, 5.975], [9.774, 4.407, 11.422], [2.412, 4.269, 6.035], [2.962, 0.286, 11.863], [4.55, 8.873, 11.134], [9.667, 7.594, 5.671], [8.064, 9.692, 5.156], [3.222, 5.5, 9.451], [0.899, 9.18, 8.916], [7.376, 5.182, 8.166], [8.003, 6.079, 9.34], [7.616, 1.543, 13.074], [2.88, 3.949, 9.994], [5.324, 6.218, 21.747], [4.994, 7.967, 23.558], [3.845, 9.718, 23.132], [7.803, 4.468, 23.511], [9.14, 4.4, 19.753], [10.247, 7.97, 23.555], [7.845, 9.721, 21.552], [1.52, 2.718, 17.772], [1.182, 0.968, 22.025], [0.649, 2.262, 15.518], [6.438, 4.467, 22.033], [9.454, 2.495, 18.09], [3.848, 2.717, 23.129], [2.55, 4.473, 23.508], [3.93, 4.501, 19.572], [7.851, 6.212, 21.55], [2.186, 4.687, 15.402], [7.743, 9.59, 19.433], [5.321, 2.718, 21.739], [5.32, 9.72, 21.747], [10.572, 6.221, 21.742], [2.549, 0.968, 23.498], [10.246, 4.473, 23.558], [2.633, 9.895, 19.327], [1.459, 8.033, 19.776], [9.101, 6.218, 23.135], [6.436, 0.97, 22.036], [10.244, 0.964, 23.553], [9.1, 2.719, 23.14], [6.184, 9.854, 18.02], [2.596, 2.722, 21.545], [2.772, 2.7, 19.4], [5.428, 4.423, 18.211], [7.852, 2.718, 21.554], [9.176, 8.107, 20.036], [10.572, 2.722, 21.75], [1.512, 1.054, 19.947], [10.44, 0.953, 17.119], [10.566, 9.718, 21.737], [7.805, 7.967, 23.504], [10.618, 4.32, 18.376], [2.596, 9.715, 21.544], [2.6, 6.217, 21.545], [7.907, 2.775, 19.437], [8.179, 6.29, 19.548], [4.99, 0.972, 23.557], [5.868, 7.813, 17.771], [3.848, 6.217, 23.133], [4.59, 6.222, 17.828], [5.268, 1.093, 17.516], [3.035, 6.435, 19.309], [3.921, 8.309, 18.935], [1.407, 4.342, 19.897], [8.063, 7.995, 17.838], [1.187, 4.472, 22.03], [1.811, 6.034, 17.828], [2.553, 7.97, 23.502], [6.785, 7.103, 15.904], [9.316, 10.24, 18.401], [9.099, 9.717, 23.134], [7.802, 0.972, 23.512], [10.353, 8.366, 18.405], [6.544, 7.79, 19.824], [4.992, 4.464, 23.552], [1.186, 7.971, 22.027], [6.434, 7.969, 22.033], [10.19, 4.917, 16.36], [6.538, 2.676, 17.961], [6.601, 4.409, 19.921], [7.064, 0.971, 19.935], [4.04, 2.974, 17.456], [1.214, 9.905, 17.827], [5.34, 6.991, 13.836], [5.143, 4.395, 14.96], [8.65, 6.446, 16.449], [6.141, 4.66, 12.672], [5.003, 8.641, 15.922], [2.644, 2.894, 15.829], [8.798, 10.168, 13.73], [3.566, 5.392, 12.995], [9.496, 0.212, 15.529], [2.065, 6.376, 12.263], [3.981, 0.982, 19.204], [9.833, 6.276, 18.386], [8.1, 3.225, 15.151], [1.498, 6.572, 15.887], [9.923, 3.679, 14.74], [8.791, 5.856, 14.381], [6.584, 5.509, 10.748], [3.88, 10.044, 14.12], [10.299, 3.721, 12.793], [10.322, 7.677, 16.376], [3.095, 2.049, 14.05], [3.524, 0.164, 16.68], [5.183, 1.477, 12.674], [6.368, 2.794, 14.336]]}, "run_times": ["melt and quench of 2 cells with the learned potential PET-MAD, 64 runs (168 atoms): 2,068 to 5,684 s each on 4 vCPUs (AMD EPYC, Intel Xeon).", "r²SCAN relaxation, 127 runs (168 atoms): 86 to 1,013 s each on 16 vCPUs (AMD EPYC, Intel Xeon).", "HSE06 single point, 4 runs (168 atoms): 453 to 601 s each on 16 vCPUs (AMD EPYC)."]}